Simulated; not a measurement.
{"series": "Ti(C2H5)(CH3)Cl2*, on the clean faces of conductors", "what_changes": "the face", "about": "These values are gathered from the members' own records, and the series may have further members that aren't given here. A pair of members is compared in the methods that have both. The methods disagree on it if two put it in opposite orders, each by more than any stated margin, and it's otherwise too close to tell if one is within that margin. Signs are counted likewise. A percentage is null where the mean size is within the margin. Agreement between methods doesn't show that they're right.", "quantities": [{"quantity": "the energy of Ti(solid) + 3 CH4(g) + 2 HCl(g) → Ti(C2H5)(CH3)Cl2* + 3 H2(g), in eV", "methods_and_checks": ["Plane-wave PAW DFT. rev-vdW-DF2 made the structures and vibrations, from starts that learned potentials proposed, and r²SCAN+rVV10, optB88-vdW and RPBE are single points on those structures. optB88-vdW is close kin to rev-vdW-DF2, so their agreement shows little, and RPBE has no dispersion, so it binds large fragments too weakly. A star marks what is adsorbed. Each fragment is alone in its cell on a clean face, where a film that grows is crowded and rough. Energies are electronic, with no zero-point energy unless they say so. Against 9 binding energies of H, O and small molecules on Ru, Rh and Ir, derived from measurements, the mean absolute error was 0.33 eV (29% of the mean size) in rev-vdW-DF2, 0.49 (43%) in r²SCAN+rVV10, 0.33 (29%) in optB88-vdW and 0.29 (25%) in RPBE. In rev-vdW-DF2, all of them were too strong. RPBE's error is mostly that of NH₃ and two alkanes, which it binds too weakly or not at all. In rev-vdW-DF2, 7 differences between them of over 0.2 eV (0.61 on average) were 25% off, and 100% had the right sign. So rev-vdW-DF2 missed our pass mark (0.2 eV and 25%, with differences under 50% off and 85% right in sign). Trends between faces are barely tested. No measured case had a halogen, a precursor or a large ligand, or was on Mo or a compound. In all 26 whole reactions that were checked against tabulated enthalpies (of metal halides, carbonyls and RuO₄), all four methods put the way from the gaseous precursor to the film too far uphill, by a mean 1.6 to 1.9 eV a molecule (47% to 57% of the mean size). Their spread doesn't show this error, and how it's shared among the steps is unknown."], "members": [{"member": "Al₃Ti(110)", "rev-vdW-DF2": -2.45, "r²SCAN+rVV10": -2.6, "optB88-vdW": -2.67, "RPBE": -0.66}, {"member": "γ-TiAl(110)", "rev-vdW-DF2": -2.56, "r²SCAN+rVV10": -2.76, "optB88-vdW": -2.8, "RPBE": -0.88}], "agreement": {"margin": 0.05, "all methods but RPBE": {"on_each_member's_sign": {"agree": 2, "disagree": 0}, "on_each_pair's_order": {"agree": 1, "disagree": 0}}, "all methods": {"on_each_member's_sign": {"agree": 2, "disagree": 0}, "on_each_pair's_order": {"agree": 1, "disagree": 0}}, "r²SCAN+rVV10 against rev-vdW-DF2": {"on_each_member's_sign": {"agree": 2, "disagree": 0}, "on_each_pair's_order": {"agree": 1, "disagree": 0}, "mean_difference": -0.175, "mean_absolute_difference_as_percent_of_the_mean_size": 7.0, "mean_absolute_difference_in_changes_between_members_as_percent_of_their_mean_size": 45.5}, "optB88-vdW against rev-vdW-DF2": {"on_each_member's_sign": {"agree": 2, "disagree": 0}, "on_each_pair's_order": {"agree": 1, "disagree": 0}, "mean_difference": -0.23, "mean_absolute_difference_as_percent_of_the_mean_size": 9.2, "mean_absolute_difference_in_changes_between_members_as_percent_of_their_mean_size": 18.2}, "RPBE against rev-vdW-DF2": {"on_each_member's_sign": {"agree": 2, "disagree": 0}, "on_each_pair's_order": {"agree": 1, "disagree": 0}, "mean_difference": 1.74, "mean_absolute_difference_as_percent_of_the_mean_size": 69.3, "mean_absolute_difference_in_changes_between_members_as_percent_of_their_mean_size": 100.0}}}]}